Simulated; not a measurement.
{"formula": "Gd2Sn2O7", "space_group": "Fd-3m", "property": "barrier to an ion's migration", "of": {"ion": "O", "charge": -2, "mechanism": "vacancy", "path": "the easiest"}, "method": {"name": "HSE06 in a supercell, on paths from nudged elastic bands in the learned potential PET-OMat", "program": "The DFT code, with UPET 0.3.1 and ASE 3.30 for the paths", "known_error": "In our tests on 21 barriers of charged defects in insulators, nearly all of them vacancies, HSE06 missed the measured one by 0.16 eV on average and was too low in 17, where r²SCAN missed by 0.13 eV; none of those tests was on a magnet."}, "notes": ["The barrier is the least energy, above the lowest form of one isolated vacancy, at which the hops that were found join into an endless path. The energy to make the vacancy, its binding to other defects, and zero-point motion are left out.", "The supercell has 88 atoms and repeats every 10.5 Å, with the crystal's lattice held. The vacancy is made by removing O²⁻, against a uniform background charge, so no polaron goes with it. The lattice is r²SCAN's, and HSE06's own could give another barrier. The potential has no notion of charge, so its own energies may be those of another charge.", "The potential's own values come from structures that the learned potential PET-OMat relaxed and DFT didn't. The potential was trained on PBE, and has no notion of charge.", "HSE06 samples the supercell's whole zone with one special k-point.", "Within one search, any second potential only recalculates the energies, with no atom moved, and its figures aren't given here.", "An element's sites are numbered in the order in which the structure lists them.", "Fixed settings of the search for hops, unless a run says otherwise: BFGS relaxes the defect's forms to 0.015 eV/Å or for 150 steps, whichever comes first. A band starts with 5 to 9 images between its ends, and has springs of 1 eV/Å² and the improved tangent. FIRE moves it to 0.3 eV/Å or for 25 steps, and then, with its top image climbing and looser limits for the others, to 0.04 eV/Å or for 80 steps. A band that passes a resting place is split there. A top image that hasn't settled is then moved on its own, by BFGS. A hop is given up if its ends relax to other places, if over 0.12 eV/Å is left on its top image, or if an atom jumps over 2.2 Å between images. In a larger cell BFGS relaxes each form and saddle to 0.01 eV/Å or for 110 steps, with a saddle kept from moving along its band. Any band still running 120 minutes into the search is stopped, and so is any relaxation at 180 minutes.", "Fixed settings of DFT's correction of a hop: it takes up to 10 quasi-Newton steps, which start from the potential's force constants and move no atom over 0.2 Å. They end once the next is predicted to change the energy by under 0.02 eV, or 0.06 after the last that is allowed, and that change is added. A saddle whose first forces reach 0.15 eV/Å (rms) is also tested by a step off it, if any step is left. HSE06 takes its own such steps after the semilocal functional's, from that one's geometry and force constants wherever it has settled the cell.", "The values leave out spin–orbit coupling.", "The remaining notes are on the crystal's structure and ground state.", "The gap in r²SCAN is typically 20 to 30% too narrow, by our tests.", "r²SCAN can choose the wrong magnetic order, or give one to a crystal that really has none."], "caution": "Some of these results are doubtful; see the notes after them.", "values": {"barrier_eV": 0.77, "path_crosses_the_crystal": "in all three directions", "hops_calculated_in_DFT": [{"between": "O2 and O2", "length_Å": 2.68, "saddle_above_the_lowest_form_eV": 0.77}], "neighbours_of_the_moving_ion": {"at_the_limiting_saddle": "1 Sn at 1.93 Å and 1 Gd at 2.17 Å", "nearest_other_atom_there": "O at 2.76 Å", "nearest_Sn_there_had_they_not_moved": "1.76 Å", "nearest_Sn_when_it_is_on_its_lattice_site": "2 at 2.06 Å"}, "by_the_learned_potential_alone": {"barrier_without_size_correction_eV": null, "energies_along_the_limiting_hop_without_size_correction_eV": [0.0, 0.49, 1.02, 1.35, 1.1, 0.55, 0.01], "limiting_hop_bows_by_Å": 0.1}}, "structure": {"origin_choice": 2, "cell": {"a": 10.478}, "sites": [["Gd", "16c", 0, 0, 0], ["Sn", "16d", 0.5, 0.5, 0.5], ["O", "8a", 0.125, 0.125, 0.125], ["O", "48f", 0.4144, 0.125, 0.125]], "relaxed_in": "r²SCAN", "starting_structure": "a calculated one from the Materials Project"}, "ground_state": {"method": "r²SCAN", "program": "dft", "energy_above_hull_meV_per_atom": 0, "magnetic_order": "antiferromagnetic"}, "notes_on_the_results": {"notes": ["As the potential relaxes it in this supercell, without DFT, the vacancy is lowest at O2. It is 1.68 eV higher at O1.", "The barrier isn't corrected for the strain between the defect and its periodic copies, which is often worth 0.1 eV. The potential's correction, from a cell of 176 atoms (14.8 Å), wasn't applied, since the potential is too far from HSE06 here. By a sum over point charges, the charge's interaction with its copies makes the barrier too high by about 0.4 eV divided by the static permittivity, which wasn't calculated.", "For comparison, r²SCAN by the DFT code puts the limiting saddle 0.82 eV above the same form of the vacancy, in the same supercell, where HSE06 has 0.77.", "The supercell's net moment is 0.0 μB with the vacancy at rest, and 0.0 at the saddle. Each was started from one pattern of spins, and other states of the spins or orbitals, which weren't searched, could shift the barrier.", "On the vacancy as r²SCAN had relaxed it, HSE06 found forces of 0.10 eV/Å (rms), and took 1 step, which moved atoms by up to 0.03 Å. On the saddle as r²SCAN had relaxed it, HSE06 found forces of 0.07 eV/Å (rms), so small that the gain from relaxing was only estimated.", "The potential's own barrier has no value, since the top of a hop that may decide the barrier changes from 1.35 to 0.72 eV between supercells of 88 and 176 atoms. Taken as they stand, its energies give 1.35 eV in this supercell. PET-OMat takes no spins as input, and learned mostly from parallel ones.", "The search follows a limited number of forms and hops, and can miss a lower path. Of 4 candidate hops, 3 were followed to a saddle."]}, "run_times": {"this_property": ["PBEsol+U single point (22 atoms, 2×2×2 k-mesh, spin-polarised): 13 s on 4 vCPUs (AMD EPYC).", "HSE06 single point, 5 runs (spin-polarised): from 63 s (22 atoms, 2×2×2 k-mesh) to 13 min (87 atoms, 1 k-point, charged cell) on 16 vCPUs (AMD EPYC), summing to 39 min.", "r²SCAN single point (22 atoms, 2×2×2 k-mesh, spin-polarised): 16 s on 4 vCPUs (AMD EPYC).", "r²SCAN single point, 9 runs (87 atoms, 1 k-point, spin-polarised, charged cell): 20 to 32 s each on 16 vCPUs, summing to 3.7 min.", "The learned potential PET-OMat, relaxations and nudged elastic bands for a vacancy's hops (87 atoms, at least 3 paths, minima and saddles relaxed again with 175 atoms): 2.1 min on 16 vCPUs (Intel Xeon).", "The learned potential PET-OMat, finite-difference Hessian to precondition DFT's steps, 2 runs (87 atoms): 77 to 80 s each on 4 vCPUs (AMD EPYC).", "Together these used 12 vCPU-hours."]}}